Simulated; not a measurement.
{"formula": "Rb3KTl2I6", "space_group": "C2/m", "property": "electric field gradients and quadrupole couplings", "method": {"name": "r²SCAN+rVV10", "program": "dft", "known_error": "In our tests on 74 crystals, 83 quadrupole couplings of various elements lay typically 10% from the measured ones, and within 25% four times in five, though small ones can be far off."}, "notes": ["The gradients are for atoms at rest. Vzz is the tensor's principal value of largest size. A coupling is the size of eQVzz/h, for the isotope's tabulated quadrupole moment Q (Stone, IAEA, INDC(NDS)-0833, 2021). A site's number counts its element's sites in the structure's order.", "Spin–orbit coupling is left out, which can move the gradients at and beside Tl and I. In our tests it moved some heavy elements' by next to nothing, and Bi's in Bi₂Se₃ by over half.", "We haven't compared a gradient at Tl with measurement, so the known error doesn't cover it.", "The remaining notes are on the crystal's structure and ground state.", "Without spin–orbit coupling, the gap in r²SCAN+rVV10 of a halide of Tl or Pb is typically about 10% too narrow.", "With spin–orbit coupling a gap in r²SCAN+rVV10 is usually too narrow, so it needn't be nearer the real one than the gap without."], "structure": {"cell": {"a": 8.744, "b": 15.143, "c": 8.743, "beta": 109.47}, "sites": [["Rb", "2a", 0, 0, 0], ["Rb", "4g", 0, 0.3322, 0], ["K", "2d", 0, 0.5, 0.5], ["Tl", "4h", 0, 0.1662, 0.5], ["I", "4i", 0.247, 0, 0.739], ["I", "8j", 0.2455, 0.3336, 0.7377]], "relaxed_in": "r²SCAN+rVV10", "starting_structure": "a calculated one from the Alexandria database"}, "values": {"sites": {"Rb1": {"Vzz_1e21_V_per_m2": -0.59, "asymmetry": 0.08, "isotope": "87Rb", "quadrupole_coupling_size_MHz": 1.92, "highest_NQR_line_MHz": 0.961}, "Rb2": {"Vzz_1e21_V_per_m2": -0.6, "asymmetry": 0.02, "isotope": "87Rb", "quadrupole_coupling_size_MHz": 1.95, "highest_NQR_line_MHz": 0.976}, "K": {"Vzz_1e21_V_per_m2": 0.24, "asymmetry": 0.13, "isotope": "39K", "quadrupole_coupling_size_MHz": 0.343, "highest_NQR_line_MHz": 0.172}, "Tl": {"Vzz_1e21_V_per_m2": 1.04, "asymmetry": 0.1}, "I1": {"Vzz_1e21_V_per_m2": -3.77, "asymmetry": 0.09, "Vzz_axis": "along its bonds to K and Rb", "isotope": "127I", "quadrupole_coupling_size_MHz": 62.7, "highest_NQR_line_MHz": 18.8}, "I2": {"Vzz_1e21_V_per_m2": -3.77, "asymmetry": 0.05, "Vzz_axis": "along its bonds to K and Rb", "isotope": "127I", "quadrupole_coupling_size_MHz": 62.7, "highest_NQR_line_MHz": 18.8}}}, "ground_state": {"method": "r²SCAN+rVV10", "program": "dft", "energy_above_hull_meV_per_atom": 11, "magnetic_order": "none"}, "notes_on_the_results": {"notes": ["By Löwdin's projections, I1's p orbital along the axis of Vzz holds 1.91 electrons, and the two across it 1.84 each on average; I2's p orbital along the axis of Vzz holds 1.91 electrons, and the two across it 1.84 each on average. These counts move charge from anions to cations, so they compare only between sites with like neighbours, and to about 0.03 electron. In our tests an imbalance of under 0.2 electron followed the gradient poorly."]}, "run_times": {"this_property": ["r²SCAN+rVV10 single point with electric field gradients (12 atoms, 84 k-points): 13 s on 16 vCPUs (Intel Xeon).", "r²SCAN+rVV10 single point (12 atoms, 84 k-points): 38 s on 16 vCPUs (Intel Xeon).", "Together these used 14 vCPU-minutes."]}}